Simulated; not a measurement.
{"formula": "BaBiSb", "space_group": "P2_1/m", "property": "plasma frequency and Fermi velocity", "method": {"name": "r²SCAN+rVV10", "program": "The DFT code and BoltzTraP2 26.3.1", "known_error": "In our tests on 28 metals, its plasma frequencies missed the measured ones by 13% in the median and were mostly too high, most of all in the magnets Fe and FeSn, at 1.7 and 2.6 times the measured."}, "notes": ["BoltzTraP2 interpolated the bands from 5543 irreducible k-points. The sums over the Fermi surface are at 300 K, without spin–orbit coupling. The plasma frequency is Drude's, unscreened. All electrons are taken to have one mean free path λ, which isn't calculated. Correlations that make electrons heavier are left out."], "caution": "Some of these results are doubtful; see the notes after them.", "values": {"plasma_frequency_eV": 1.15, "rms_fermi_velocity_1e5_m_per_s": 3.97, "resistivity_times_mean_free_path_1e-16_ohm_m2": 156, "lowest_plasma_frequency_eV": 0.84, "highest_plasma_frequency_eV": 1.42, "resistivity_times_mean_free_path_along_best_axis_1e-16_ohm_m2": 117, "resistivity_times_mean_free_path_along_worst_axis_1e-16_ohm_m2": 267}, "structure": {"cell": {"a": 5.155, "b": 4.495, "c": 9.623, "beta": 102.55}, "sites": [["Ba", "2e", 0.0877, 0.25, 0.2063], ["Bi", "2e", 0.6897, 0.25, 0.4794], ["Sb", "2e", 0.4553, 0.25, 0.8991]], "relaxed_in": "r²SCAN+rVV10", "starting_structure": "a calculated one, made by putting other elements into a structure from the Materials Project or the Crystallography Open Database and relaxing it with the learned potential PET-OMat"}, "ground_state": {"method": "r²SCAN+rVV10", "program": "dft", "energy_above_hull_meV_per_atom": 0, "magnetic_order": "none"}, "notes_on_the_results": {"notes": ["The plasma frequency is 1.42 eV along b, 1.12 at 16° from [10−1] and 0.84 at 18° from [101], with a root mean square of 1.15. On their own k-mesh, these sums have 0.12 states per eV and atom at the Fermi level.", "The resistivity times λ is 117 × 10⁻¹⁶ Ω m² along b, 144 at 7° from [10−1] and 267 at 27° from [101], with a harmonic mean of 156.", "In this method it has few carriers, whose number rests on a slight overlap of the bands, so these figures are only rough.", "The remaining notes are on the crystal's structure and ground state.", "Learned potentials relaxed some other structures of this formula and put them higher, and DFT didn't calculate them, so one may still be lower."]}, "run_times": {"this_property": ["r²SCAN+rVV10 single point with band energies, 10 runs (6 atoms, 224 k-points): from 9 s (bands at 102 k-points) to 47 s (bands at 2,771 k-points) on 16 vCPUs (AMD EPYC), summing to 3.6 min.", "BoltzTraP2, band interpolation and Boltzmann transport, 4 runs (6 atoms): from 3 s (5 bands, 102 irreducible k-points) to 16 s (5 bands, 1,972 irreducible k-points) on 4 vCPUs (AMD EPYC), summing to 28 s.", "BoltzTraP2, band interpolation and Boltzmann transport (6 atoms, 5 bands, 5,543 irreducible k-points): 66 s on 32 vCPUs (Intel Xeon).", "Together these used 94 vCPU-minutes."]}}